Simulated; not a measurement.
{"material": "amorphous SiO₂/largely crystalline HfO₂ with an oxide layer of 50% Gd and 50% Sm, at 3.6×10¹⁴ cations/cm²", "family": "thinner and thicker dipole layers between amorphous silica and largely crystalline hafnia", "design": {"dopant": "Sm", "codopant": "Gd", "share": 50, "cations": 4}, "added_cations_1e14_per_cm2": {"Gd": 1.81, "Sm": 1.81}, "method": "Learned potentials made this structure. NEP89 quenched the two films, and PET-MAD relaxed them, and then, with every mass set to 25 u, melted the middle of the stack at 5000 K, held it at 3200 K for 4.5 ps, cooled it to 1400 K in 9 ps and then to 100 K, and relaxed it. r²SCAN in VASP at 420 eV (PAW, Γ point, dipole correction) then relaxed it for up to 12 steps, towards 0.12 eV/Å. Atoms tagged 0 stayed where the potentials put them, and those tagged 2 moved as one body. A threshold shift is the vacuum step of a blank, which is the same stack with a layer of HfO₂, less this stack's. The learned potential is poor for open 4f shells, so it melted Y in place of Gd, and only the DFT relaxation tells the two apart. There Gd is trivalent, with its 4f electrons held in the core, so their levels are left out of the gap. The learned potential is poor for open 4f shells, so it melted Y in place of Sm, and only the DFT relaxation tells the two apart. There Sm is trivalent, with its 4f electrons held in the core, so their levels are left out of the gap. Our DFT code has no PAW file of Eu, Gd or Yb with 4f in the core, so VASP calculated these cells. The undoped ones are our DFT code's. The blank's layer has as many cations as this one. What HSE06 adds to the blank is taken from a blank with eight. No cell was tested for whether bonds still join the silica to the hafnia.", "check_against_measurements": "At this dose the method failed its check. With La, Al and Y, mean shifts from the blank were 0.165 V off, where predicting no shift gives 0.166, though the three came out in the measured order. From the stack with no layer, which wasn't the check's zero, they were 0.05 V off. The measured values were interpolated or scaled from other doses, and the other elements and quantities are unchecked at this one. Measured with Gd alone, in other stacks: about −0.35 V from a cap of unknown dose, though +0.11 V without the gate's silicon overlayer (Caraveo-Frescas et al., Applied Physics Letters, 2012). No measured shift was compared for Sm.", "limits": "There is no silicon channel, gate metal or fixed charge, and the layer was put at the interface by hand. The potentials have no explicit long-range electrostatics. PET-MAD's energies favour large dipoles more than r²SCAN's do, so it probably exaggerates differences between layers. The slab's free faces can set its gap. The melt's height is fixed by an assumed volume for each oxide, which the added thickness mostly repeats.", "note": "This is one small glass. Its step scatters from glass to glass by 0.6 to 1.2 V, depending on the layer, so only the mean of many is a prediction. A state's shares are of its weight inside VASP's PAW spheres, and another division would give other shares.", "caution": "Some of these results are doubtful; see the notes after them.", "zero_of_the_shifts": "The blank only adds HfO₂ to HfO₂, which should shift nothing, yet its vacuum step lies 0.21 ± 0.05 V from that of the stack with no layer, for an unknown cause. So the zero of these shifts is unsure by about that much, and those from the blank were mostly more negative than the measured ones.", "threshold_shift_of_all_cells_V": {"mean": -0.301, "standard_error": 0.076, "cells": 128, "mean_from_the_stack_with_no_layer": -0.088}, "r2SCAN": {"vacuum_step_hafnia_less_silica_eV": -0.179, "slab_gap_eV": 3.614, "highest_filled_state_shares": {"O": 0.94, "Si": 0.0, "Hf": 0.06, "Sm": 0.0, "Gd": 0.0}, "lowest_empty_state_shares": {"O": 0.15, "Si": 0.01, "Hf": 0.44, "Sm": 0.37, "Gd": 0.03}, "threshold_shift_V": -0.334, "largest_force_left_eV_per_angstrom": 0.189, "dopants": {"Gd": {"effective_coordination_number": 4.31, "oxygen_bond_angstrom": 2.228, "share_of_its_oxygens_on_Si": 0.8, "share_of_its_oxygens_on_Hf": 0.4}, "Sm": {"effective_coordination_number": 5.2, "oxygen_bond_angstrom": 2.351, "share_of_its_oxygens_on_Si": 0.55, "share_of_its_oxygens_on_Hf": 0.64}}, "Si_O_Si_bridges": 39, "oxygens_on_one_Si": 18, "O_O_bonds": 0}, "structure_from_the_learned_potentials": {"cell_angstrom": [10.5, 10.5, 28.0], "elements": "O O O Si O O Si O O Si Si Si O O Si Si O Si O Si O Si Si Si O O Si O Si O O O Si Si O O Si O O Si O O Si O O O O O O O O O O Si O Si Si O O Si O O O O O O O O Si O O O O Hf Hf O O O O O O O O Hf Hf O O Hf O O O Hf O O O O Hf Hf O O O O Hf O Hf O O O Hf O Hf Hf O O O O O Hf Hf Hf O O O Hf Hf O O Hf O Hf O O O Hf O Hf O O O O Hf O Hf O O Sm O Gd O Gd Sm O O O", "tags": "0110111100111100010000100000110111010111101111010000110011100111100010102121122122212112121111111122221112222122121112211221221112222211211222111111111111", "positions_angstrom": [[9.99, 1.163, 5.352], [7.506, 0.776, 11.052], [4.182, 2.722, 13.304], [6.334, 0.602, 7.142], [10.154, 8.269, 9.334], [5.709, 5.406, 12.036], [7.266, 5.873, 11.783], [1.427, 8.759, 11.297], [8.33, 4.993, 7.844], [7.31, 4.896, 9.108], [0.639, 1.718, 9.173], [4.613, 8.627, 9.9], [9.548, 9.304, 11.742], [0.084, 2.665, 10.33], [10.016, 8.405, 7.732], [2.273, 7.023, 6.962], [2.165, 5.665, 6.064], [4.34, 5.839, 11.34], [5.89, 4.426, 8.428], [10.462, 2.546, 6.141], [2.137, 4.033, 8.133], [7.879, 7.685, 5.918], [2.694, 2.242, 12.843], [8.198, 4.75, 6.228], [9.816, 9.944, 7.232], [5.176, 10.099, 6.59], [4.969, 8.501, 6.812], [7.59, 0.715, 6.123], [4.719, 1.66, 17.305], [7.34, 6.154, 10.148], [8.616, 7.689, 7.356], [3.192, 5.715, 12.514], [1.662, 5.116, 12.064], [0.173, 9.3, 10.484], [2.608, 6.528, 8.487], [7.69, 3.633, 10.027], [9.007, 10.452, 5.906], [1.813, 3.562, 12.445], [3.846, 4.884, 10.131], [6.365, 0.44, 9.967], [4.986, 1.293, 9.926], [3.49, 7.952, 6.367], [3.077, 8.689, 15.764], [7.47, 7.346, 12.422], [0.209, 0.218, 9.712], [10.064, 0.044, 14.978], [8.546, 9.016, 5.155], [0.701, 5.998, 12.954], [6.987, 0.029, 8.507], [0.841, 7.789, 7.011], [8.214, 6.169, 5.385], [1.482, 3.083, 5.78], [4.372, 7.382, 10.862], [5.086, 2.911, 14.65], [6.249, 7.796, 6.074], [5.566, 3.624, 7.029], [2.464, 5.135, 9.282], [6.24, 0.92, 17.402], [2.311, 1.542, 9.099], [2.477, 4.132, 6.548], [10.492, 2.224, 7.724], [8.171, 4.758, 12.557], [5.952, 9.404, 10.596], [3.472, 9.756, 9.864], [1.805, 1.564, 13.983], [5.664, 2.043, 7.342], [4.088, 3.887, 6.401], [4.992, 8.235, 8.4], [3.386, 0.869, 10.106], [6.736, 4.058, 5.981], [1.377, 5.286, 10.475], [9.41, 3.754, 5.798], [3.531, 0.455, 20.831], [8.393, 0.608, 18.312], [2.119, 5.712, 21.316], [7.647, 5.599, 19.199], [8.595, 5.012, 16.753], [8.739, 2.213, 22.796], [8.741, 9.209, 22.797], [8.9, 2.008, 16.599], [1.004, 0.462, 21.031], [6.255, 3.963, 21.031], [0.682, 9.213, 22.843], [5.949, 9.251, 17.226], [10.035, 0.461, 22.423], [7.275, 10.024, 13.766], [5.089, 4.492, 15.019], [2.12, 9.212, 21.317], [2.927, 1.23, 11.606], [8.74, 5.713, 22.798], [1.49, 2.031, 16.843], [8.762, 4.045, 18.604], [1.885, 2.208, 19.26], [4.242, 3.083, 17.94], [2.049, 4.9, 16.373], [9.102, 2.178, 13.804], [0.069, 5.607, 16.468], [2.375, 3.845, 18.185], [8.783, 7.456, 20.839], [3.49, 9.21, 22.789], [8.783, 0.457, 20.84], [0.681, 2.213, 22.844], [8.047, 0.86, 15.025], [4.972, 8.375, 18.634], [7.603, 9.279, 12.059], [6.256, 0.464, 21.031], [3.53, 3.959, 20.833], [1.002, 3.962, 21.028], [4.783, 7.462, 22.418], [1.799, 9.543, 16.381], [7.371, 9.213, 21.324], [2.118, 2.213, 21.316], [7.549, 9.337, 19.058], [5.929, 2.212, 22.844], [6.987, 7.578, 17.02], [0.184, 4.423, 18.208], [7.854, 2.344, 19.126], [4.782, 0.461, 22.417], [10.035, 3.961, 22.422], [10.216, 9.097, 16.423], [10.296, 10.437, 18.052], [1.004, 7.461, 21.03], [6.256, 7.463, 21.033], [0.361, 2.067, 15.239], [4.783, 3.962, 22.417], [5.93, 5.711, 22.845], [10.38, 4.085, 15.111], [3.24, 7.556, 18.774], [3.195, 7.311, 16.696], [7.37, 2.213, 21.323], [3.488, 2.21, 22.787], [3.49, 5.713, 22.788], [0.683, 5.711, 22.843], [10.035, 7.461, 22.422], [8.15, 9.886, 16.562], [8.15, 7.417, 18.557], [3.532, 7.458, 20.832], [2.521, 5.675, 19.086], [2.095, 9.111, 19.143], [8.78, 3.96, 20.84], [7.37, 5.713, 21.325], [5.929, 9.214, 22.844], [1.85, 0.495, 18.255], [4.454, 1.886, 15.713], [3.792, 0.452, 17.829], [8.199, 4.096, 14.709], [4.571, 9.291, 15.773], [0.8, 8.11, 13.225], [9.935, 7.415, 17.74], [8.821, 2.699, 11.466], [3.389, 5.817, 14.97], [6.662, 2.446, 14.552], [0.02, 7.419, 15.294], [2.728, 8.012, 14.322]]}, "structure_after_r2SCAN": {"cell_angstrom": [10.5, 10.5, 28.0], "elements": "O O O Si O O Si O O Si Si Si O O Si Si O Si O Si O Si Si Si O O Si O Si O O O Si Si O O Si O O Si O O Si O O O O O O O O O O Si O Si Si O O Si O O O O O O O O Si O O O O Hf Hf O O O O O O O O Hf Hf O O Hf O O O Hf O O O O Hf Hf O O O O Hf O Hf O O O Hf O Hf Hf O O O O O Hf Hf Hf O O O Hf Hf O O Hf O Hf O O O Hf O Hf O O O O Hf O Hf O O Sm O Gd O Gd Sm O O O", "tags": "0110111100111100010000100000110111010111101111010000110011100111100010102121122122212112121111111122221112222122121112211221221112222211211222111111111111", "positions_angstrom": [[9.99, 1.163, 5.352], [7.464, 0.774, 11.057], [3.978, 2.827, 13.325], [6.334, 0.602, 7.142], [10.171, 8.293, 9.329], [5.656, 5.42, 12.015], [7.214, 5.888, 11.766], [1.383, 8.877, 11.336], [8.33, 4.993, 7.844], [7.31, 4.896, 9.108], [0.629, 1.734, 9.17], [4.577, 8.63, 9.895], [9.461, 9.327, 11.704], [0.124, 2.726, 10.306], [10.016, 8.405, 7.732], [2.273, 7.023, 6.962], [2.165, 5.665, 6.064], [4.278, 5.839, 11.335], [5.89, 4.426, 8.428], [10.462, 2.546, 6.141], [2.137, 4.033, 8.133], [7.879, 7.685, 5.918], [2.519, 2.306, 12.812], [8.198, 4.75, 6.228], [9.816, 9.944, 7.232], [5.176, 10.099, 6.59], [4.969, 8.501, 6.812], [7.59, 0.715, 6.123], [4.512, 1.766, 17.328], [7.315, 6.156, 10.132], [8.616, 7.689, 7.356], [3.116, 5.75, 12.494], [1.57, 5.204, 12.046], [0.124, 9.344, 10.49], [2.608, 6.528, 8.487], [7.692, 3.627, 10.012], [9.007, 10.452, 5.906], [1.663, 3.64, 12.409], [3.799, 4.862, 10.136], [6.336, 0.445, 9.964], [4.955, 1.293, 9.929], [3.49, 7.952, 6.367], [2.923, 8.766, 15.768], [7.398, 7.366, 12.39], [0.122, 0.269, 9.73], [9.911, 0.043, 14.966], [8.546, 9.016, 5.155], [0.608, 6.104, 12.912], [6.987, 0.029, 8.507], [0.841, 7.789, 7.011], [8.214, 6.169, 5.385], [1.482, 3.083, 5.78], [4.324, 7.374, 10.832], [4.966, 2.893, 14.616], [6.249, 7.796, 6.074], [5.566, 3.624, 7.029], [2.432, 5.14, 9.283], [6.03, 1.021, 17.436], [2.283, 1.507, 9.058], [2.477, 4.132, 6.548], [10.492, 2.224, 7.724], [8.114, 4.775, 12.527], [5.906, 9.41, 10.588], [3.44, 9.764, 9.86], [1.588, 1.629, 13.918], [5.664, 2.043, 7.342], [4.088, 3.887, 6.401], [4.992, 8.235, 8.4], [3.35, 0.88, 10.103], [6.736, 4.058, 5.981], [1.327, 5.358, 10.445], [9.41, 3.754, 5.798], [3.276, 0.566, 20.799], [8.192, 0.701, 18.291], [1.864, 5.823, 21.284], [7.422, 5.708, 19.191], [8.42, 5.098, 16.786], [8.484, 2.324, 22.764], [8.486, 9.32, 22.765], [8.695, 2.044, 16.514], [0.748, 0.573, 20.999], [6.0, 4.074, 20.999], [0.427, 9.324, 22.811], [5.754, 9.357, 17.276], [9.78, 0.572, 22.391], [7.192, 9.944, 13.758], [5.209, 4.472, 14.973], [1.865, 9.322, 21.284], [2.853, 1.304, 11.578], [8.485, 5.824, 22.766], [1.282, 2.065, 16.816], [8.568, 4.165, 18.64], [1.659, 2.315, 19.241], [4.037, 3.197, 17.955], [1.892, 4.958, 16.392], [8.957, 2.182, 13.804], [-0.12, 5.644, 16.462], [2.169, 3.962, 18.23], [8.528, 7.567, 20.806], [3.234, 9.32, 22.757], [8.528, 0.568, 20.808], [0.426, 2.324, 22.812], [7.916, 0.831, 14.98], [4.731, 8.506, 18.646], [7.532, 9.288, 12.041], [6.0, 0.575, 20.998], [3.275, 4.07, 20.801], [0.747, 4.073, 20.996], [4.528, 7.573, 22.386], [1.617, 9.581, 16.378], [7.116, 9.324, 21.292], [1.863, 2.324, 21.284], [7.327, 9.442, 19.045], [5.674, 2.323, 22.812], [6.753, 7.672, 17.049], [-0.008, 4.5, 18.212], [7.672, 2.451, 19.079], [4.527, 0.572, 22.384], [9.78, 4.072, 22.39], [10.048, 9.149, 16.456], [10.09, 10.532, 18.032], [0.75, 7.572, 20.998], [6.001, 7.574, 21.001], [0.16, 2.121, 15.225], [4.528, 4.072, 22.385], [5.675, 5.822, 22.813], [10.2, 4.13, 15.126], [3.01, 7.677, 18.774], [3.039, 7.396, 16.714], [7.115, 2.324, 21.291], [3.233, 2.321, 22.754], [3.235, 5.824, 22.756], [0.428, 5.822, 22.81], [9.78, 7.572, 22.39], [7.963, 9.951, 16.566], [7.94, 7.52, 18.569], [3.277, 7.568, 20.799], [2.272, 5.803, 19.075], [1.856, 9.214, 19.127], [8.525, 4.071, 20.808], [7.115, 5.824, 21.293], [5.674, 9.325, 22.812], [1.638, 0.603, 18.255], [4.255, 2.0, 15.734], [3.565, 0.566, 17.829], [7.892, 4.117, 14.76], [4.398, 9.409, 15.812], [0.671, 8.23, 13.283], [9.711, 7.512, 17.751], [8.844, 2.701, 11.485], [3.357, 5.833, 15.013], [6.47, 2.279, 14.442], [-0.128, 7.452, 15.34], [2.632, 8.071, 14.321]]}, "notes_on_the_results": {"known_limit": "Where our DFT code holds a lanthanide's 4f shell in the core, it uses pslibrary's PAW files with an added f projector. That projector was set by agreement with VASP, so a repeat in VASP isn't wholly independent. "}, "run_times": ["melt and quench of 2 cells with the learned potential PET-MAD, 64 runs (154 atoms): 2,703 to 4,880 s each on 4 vCPUs (AMD EPYC).", "r²SCAN relaxation in VASP, 128 runs (154 atoms): 825 to 3,685 s each on 16 vCPUs (AMD EPYC, Intel Xeon).", "HSE06 single point in VASP, 4 runs (154 atoms): 1,452 to 1,565 s each on 16 vCPUs (AMD EPYC)."]}